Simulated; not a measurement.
{"formula": "CeO2", "space_group": "Fm-3m", "property": "a dopant's or impurity's charge states, levels and formation energy", "of": {"defect": "Sn on Ce's site"}, "series": ["Guests on Ce's site in CeO2 (Fm-3m)", "Sn on Ce's site in different crystals"], "results": {"r²SCAN": {"method": {"name": "r²SCAN supercell at one k-point, searched from several starting structures in PBEsol, corrected for its size, and set against HSE06's band edges", "program": "VASP 6.6.1 for the supercells and the alignment of the band edges, and our DFT code for the host's permittivities, gap in HSE06 and competing phases, with our own scripts for the search, the relaxations and the size correction", "known_error": "As it's run here, against 16 measured levels of s and p elements on a site (12 in Si or Ge), this method was 0.09 eV off on average, or 7% of the gap (34% at worst), where guessing mid-gap is 31% off. That passed our mark. It gave no value for 2 more. The tests of the method as it's run here weren't blind: the calculation, and our rules for which values count, were refined after results on those cases had been seen, though nothing was fitted to them. Formation energies were checked only for 8 interstitial 3d metals in Si, and were 0.43 eV (16%) from measured ones on average, and mostly too low.", "formation_energies": "They are VASP's, and aren't shifted to our DFT code's, since no repeat in that code gave one. Only one of the host's elements is set by our DFT code's formation energy of the host. VASP's PAW files here are lighter, and on 247 binary compounds such files' formation energies differed from our DFT code's by 2% on average, but by up to 0.6 eV an ion in oxides."}, "values": {"stable_charges": null, "transition_levels": null, "formation_energy_with_fermi_level_at_valence_band_top_eV": null, "formation_energy_with_fermi_level_in_mid_gap_eV": null}}, "HSE06": {"method": {"name": "HSE06 supercell at one k-point, with the atoms relaxed from where r²SCAN left them after a search in PBEsol, and corrected for its size", "program": "Our DFT code, after the semilocal runs in VASP 6.6.1, with our own scripts for the search, the relaxations and the size correction", "known_error": "As it's run here, against 18 measured levels of s and p elements on a site (13 in Si or Ge), this method was 0.08 eV off on average, or 9% of the gap (36% at worst), and mostly too high, where guessing mid-gap is 32% off. That passed our mark. The tests of the method as it's run here weren't blind: the calculation, and our rules for which values count, were refined after results on those cases had been seen, though nothing was fitted to them."}, "values": {"stable_charges": null, "transition_levels": null}}, "DD-RSH-CAM": {"method": {"name": "DD-RSH-CAM supercell at one k-point, with the atoms relaxed from where r²SCAN left them after a search in PBEsol, and corrected for its size", "program": "Our DFT code, after the semilocal runs in VASP 6.6.1, with our own scripts for the search, the relaxations and the size correction", "known_error": "As it's run here, against 16 measured levels of s and p elements on a site (13 in Si or Ge), this method was 0.10 eV off on average, or 10% of the gap (42% at worst), and mostly too high, where guessing mid-gap is 31% off. That passed our mark. It gave no value for 2 more. The tests of the method as it's run here weren't blind: the calculation, and our rules for which values count, were refined after results on those cases had been seen, though nothing was fitted to them."}, "values": {"stable_charges": null, "transition_levels": null}}}, "agreement": "No functional gave this defect settled charges or levels, so there are none to compare.", "explaining_quantities": {"about": "These are for the first supercell, and the charges that came out stable, except those whose energy is only an estimate. Each functional relaxes from the last one's structure, and stops once it's predicted to gain under 8 meV more (16 in r²SCAN, after its first step), so distances may be a few hundredths of an Å off its own minimum, or still the last one's. One k-point can split bonds that should be equal, by as much as 6% for a soft centre in a narrow gap, and so a splitting of that size doesn't show a real distortion. A guest's move off its site may be false too. Orbitals are Kohn–Sham ones at the supercell's one k-point, which misses the band edges, and count from that functional's own valence-band top with no correction for the cell's charge, so they aren't transition levels. The nearest atoms needn't all be bonded.", "host_band_edges_on_r²SCAN's_structure_with_the_mean_potentials_aligned": {"r²SCAN": {"valence_band_top_eV": 0.0, "conduction_band_bottom_eV": 2.16}, "HSE06": {"valence_band_top_eV": -0.56, "conduction_band_bottom_eV": 3.07}}, "r²SCAN": {"moments_and_shares": "within VASP's atomic spheres", "nearest_atoms_of_the_replaced_atom_Å": {"O": [2.35, 2.35, 2.35, 2.35, 2.35, 2.35, 2.35, 2.35]}, "by_charge": {"+4": {"is_settled": false, "nearest_atoms_Å": {"O": [2.07, 2.07, 2.15, 2.15, 2.18, 2.18, 2.19, 2.73]}, "guest_off_its_site_Å": 0.45, "largest_move_of_a_host_atom_Å": 1.13, "the_cell's_moment_μB": 0, "highest_filled_orbital": {"eV": -0.09, "percent_on_the_guest": 0}, "lowest_empty_orbital": {"eV": 0.06, "percent_on_the_guest": 0}}, "+3": {"is_settled": false, "nearest_atoms_Å": {"O": [2.07, 2.08, 2.15, 2.17, 2.18, 2.18, 2.22, 2.77]}, "guest_off_its_site_Å": 0.44, "largest_move_of_a_host_atom_Å": 1.23, "the_cell's_moment_μB": 1, "moment_on_the_guest_μB": -0.01, "highest_filled_orbital": {"eV": -0.06, "percent_on_the_guest": 1}, "lowest_empty_orbital": {"eV": 0.7, "percent_on_the_guest": 0}}, "+2": {"is_settled": false, "nearest_atoms_Å": {"O": [2.08, 2.09, 2.1, 2.19, 2.2, 2.2, 2.23, 2.8]}, "guest_off_its_site_Å": 0.35, "largest_move_of_a_host_atom_Å": 1.35, "the_cell's_moment_μB": 0, "highest_filled_orbital": {"eV": 0.18, "percent_on_the_guest": 0}, "lowest_empty_orbital": {"eV": 2.18, "percent_on_the_guest": 0}}, "0": {"is_settled": false, "nearest_atoms_Å": {"O": [2.22, 2.22, 2.22, 2.22, 2.29, 2.29, 2.29, 2.3]}, "guest_off_its_site_Å": 0.0, "largest_move_of_a_host_atom_Å": 0.13, "the_cell's_moment_μB": 0, "highest_filled_orbital": {"eV": -0.03, "percent_on_the_guest": 1}, "lowest_empty_orbital": {"eV": 2.17, "percent_on_the_guest": 2}}}}, "HSE06": {"moments_and_shares": "Hirshfeld's and Voronoi's, in our DFT code", "nearest_atoms_of_the_replaced_atom_Å": {"O": [2.35, 2.35, 2.35, 2.35, 2.35, 2.35, 2.35, 2.35]}, "by_charge": {"+4": {"is_settled": false, "nearest_atoms_Å": {"O": [2.01, 2.03, 2.05, 2.12, 2.14, 2.29, 2.47, 2.72]}, "guest_off_its_site_Å": 0.59, "largest_move_of_a_host_atom_Å": 1.67, "the_cell's_moment_μB": 0, "highest_filled_orbital": {"eV": 0.02, "percent_on_the_guest": 0}, "lowest_empty_orbital": {"eV": 3.77, "percent_on_the_guest": 0}}, "+3": {"is_settled": false, "nearest_atoms_Å": {"O": [2.07, 2.07, 2.17, 2.18, 2.18, 2.19, 2.25, 2.83]}, "guest_off_its_site_Å": 0.45, "largest_move_of_a_host_atom_Å": 1.3, "the_cell's_moment_μB": 1, "moment_on_the_guest_μB": 0.01, "highest_filled_orbital": {"eV": -0.04, "percent_on_the_guest": 0}, "lowest_empty_orbital": {"eV": 2.23, "percent_on_the_guest": 0}}, "+2": {"is_settled": false, "nearest_atoms_Å": {"O": [2.09, 2.09, 2.1, 2.2, 2.21, 2.21, 2.25, 2.83]}, "guest_off_its_site_Å": 0.36, "largest_move_of_a_host_atom_Å": 1.39, "the_cell's_moment_μB": 0, "highest_filled_orbital": {"eV": 0.24, "percent_on_the_guest": 0}, "lowest_empty_orbital": {"eV": 3.73, "percent_on_the_guest": 0}}, "0": {"is_settled": false, "nearest_atoms_Å": {"O": [2.02, 2.02, 2.02, 2.03, 2.64, 2.65, 2.66, 2.66]}, "guest_off_its_site_Å": 0.01, "largest_move_of_a_host_atom_Å": 0.34, "the_cell's_moment_μB": 0, "highest_filled_orbital": {"eV": -0.13, "percent_on_the_guest": 0}, "lowest_empty_orbital": {"eV": 3.73, "percent_on_the_guest": 0}}}}, "DD-RSH-CAM": {"moments_and_shares": "Hirshfeld's and Voronoi's, in our DFT code", "nearest_atoms_of_the_replaced_atom_Å": {"O": [2.35, 2.35, 2.35, 2.35, 2.35, 2.35, 2.35, 2.35]}, "by_charge": {"+4": {"is_settled": false, "nearest_atoms_Å": {"O": [2.01, 2.02, 2.04, 2.1, 2.13, 2.3, 2.45, 2.76]}, "guest_off_its_site_Å": 0.57, "largest_move_of_a_host_atom_Å": 1.73, "the_cell's_moment_μB": 0, "highest_filled_orbital": {"eV": 0.0, "percent_on_the_guest": 0}, "lowest_empty_orbital": {"eV": 5.25, "percent_on_the_guest": 1}}, "+3": {"is_settled": false, "nearest_atoms_Å": {"O": [2.06, 2.07, 2.17, 2.18, 2.18, 2.19, 2.26, 2.84]}, "guest_off_its_site_Å": 0.45, "largest_move_of_a_host_atom_Å": 1.34, "the_cell's_moment_μB": 1, "moment_on_the_guest_μB": 0.0, "highest_filled_orbital": {"eV": -0.04, "percent_on_the_guest": 1}, "lowest_empty_orbital": {"eV": 3.17, "percent_on_the_guest": 0}}, "+2": {"is_settled": false, "nearest_atoms_Å": {"O": [2.08, 2.09, 2.1, 2.21, 2.21, 2.22, 2.27, 2.83]}, "guest_off_its_site_Å": 0.35, "largest_move_of_a_host_atom_Å": 1.43, "the_cell's_moment_μB": 0, "highest_filled_orbital": {"eV": 0.15, "percent_on_the_guest": 0}, "lowest_empty_orbital": {"eV": 5.16, "percent_on_the_guest": 5}}, "0": {"is_settled": false, "nearest_atoms_Å": {"O": [2.01, 2.01, 2.01, 2.01, 2.68, 2.69, 2.69, 2.69]}, "guest_off_its_site_Å": 0.0, "largest_move_of_a_host_atom_Å": 0.35, "the_cell's_moment_μB": 0, "highest_filled_orbital": {"eV": -0.19, "percent_on_the_guest": 0}, "lowest_empty_orbital": {"eV": 5.22, "percent_on_the_guest": 2}}}}}, "structure": {"host": {"relaxed_in": "r²SCAN", "relaxed_by": "our DFT code", "cell": {"a": 5.438}, "sites": [["Ce", "4a", 0, 0, 0], ["O", "8c", 0.25, 0.25, 0.25]], "starting_structure": "a measured one from the Crystallography Open Database"}, "defect_in_r²SCAN": {"supercell_vectors_Å": [[-2.719, 5.438, 8.156], [8.156, 5.438, 2.719], [-8.156, 5.438, -2.719]], "the_16_nearest_atoms_from_the_guest_by_charge_Å": {"+4, not settled": [["O", -1.13, -1.12, -1.32], ["O", -1.13, -1.09, 1.35], ["O", 1.48, 1.54, 0.26], ["O", 1.5, -0.83, -1.3], ["O", 1.53, -0.82, 1.32], ["O", -0.79, 1.57, 1.31], ["O", -0.87, 1.54, -1.29], ["O", 1.75, 1.82, -1.03], ["Ce", -2.49, -2.45, 0.05], ["Ce", 0.25, -2.38, -2.71], ["Ce", -2.38, 0.41, -2.73], ["Ce", 0.28, -2.4, 2.77], ["Ce", -2.46, 0.32, 2.75], ["Ce", 2.98, -2.34, -0.01], ["Ce", -2.38, 3.03, -0.01], ["O", -3.74, -0.92, -1.33]], "+3, not settled": [["O", -1.13, -1.12, -1.33], ["O", -1.14, -1.13, 1.33], ["O", 1.48, 1.55, 0.14], ["O", -0.83, 1.52, 1.32], ["O", 1.5, -0.86, -1.32], ["O", 1.51, -0.84, 1.33], ["O", -0.9, 1.54, -1.33], ["O", 1.75, 1.82, -1.15], ["Ce", -2.49, -2.47, 0.02], ["Ce", 0.26, -2.39, -2.72], ["Ce", -2.38, 0.4, -2.74], ["Ce", 0.3, -2.4, 2.73], ["Ce", -2.44, 0.32, 2.71], ["Ce", 2.98, -2.35, -0.03], ["Ce", -2.37, 3.0, -0.04], ["O", -3.74, -0.95, -1.37]], "+2, not settled": [["O", 1.45, 1.5, 0.01], ["O", -1.15, -1.14, -1.32], ["O", -1.16, -1.17, 1.3], ["O", -0.92, 1.46, 1.34], ["O", 1.47, -0.93, 1.34], ["O", 1.47, -0.97, -1.32], ["O", -1.01, 1.49, -1.32], ["O", 1.69, 1.74, -1.41], ["Ce", -2.54, -2.52, 0.0], ["Ce", 0.21, -2.45, -2.71], ["Ce", -2.47, 0.25, 2.7], ["Ce", 0.23, -2.47, 2.72], ["Ce", -2.45, 0.31, -2.75], ["Ce", 2.91, -2.42, -0.03], ["Ce", -2.42, 2.91, -0.03], ["Ce", 2.99, 0.24, -2.73]], "0, not settled": [["O", -1.28, 1.28, -1.28], ["O", 1.28, -1.28, -1.29], ["O", 1.29, 1.28, 1.28], ["O", -1.28, -1.29, 1.28], ["O", -1.32, 1.32, 1.32], ["O", 1.32, -1.32, 1.32], ["O", 1.32, 1.33, -1.33], ["O", -1.32, -1.33, -1.32], ["Ce", -2.7, 2.7, 0.01], ["Ce", 0.0, 2.7, 2.7], ["Ce", 0.01, -2.7, 2.7], ["Ce", 2.7, 2.7, -0.01], ["Ce", -0.01, -2.7, -2.7], ["Ce", -2.7, -2.7, 0.0], ["Ce", -2.7, 0.0, 2.71], ["Ce", 2.71, 0.0, 2.7]]}}}, "notes": {"on all the methods": ["Charges from +4 to −2 were calculated, in a supercell of 60 atoms whose images lie 10.2 Å apart. There, at one mean-value k-point, away from Γ, VASP relaxed 27 defect structures with PBEsol, and then, with r²SCAN, the best at each charge that the defect held. A relaxation stops, often at its first step in the second functional, once it is predicted to gain under 4 meV more in the first or 8 meV in the second (16 after its first step), and that gain is counted. One that runs out of steps may have up to 50 meV left. The size correction (after Kumagai and Oba) uses a static permittivity of 28.", "An electron that might trap itself beside it wasn't sought.", "This Sn has no valence electron left to give once the defect's charge is 0, so at +2 and +4 the further holes are on the host's atoms.", "Only the nearest neighbours are listed, so longer bonds may be left out.", "Every value leaves out spin–orbit coupling, which in r²SCAN narrows the host's gap by 0.07 eV (3%).", "The host was relaxed with its symmetry kept. On a coarser k-mesh that both codes took, VASP's gap with the supercell's PAW files differs from our DFT code's in HSE06 by −0.149 eV (−4.1%), and in DD-RSH-CAM by −0.248 eV (−4.8%). The conduction-band bottom is set by our DFT code's gap, so depths below it from VASP's cells would change by as much against VASP's own.", "DD-RSH-CAM's share of exact exchange comes from the electronic permittivity in r²SCAN, and wasn't made self-consistent. Fitted to the screening in the random-phase approximation on r²SCAN's bands, its inverse range is 1.46 Å⁻¹.", "The search can miss a lower structure. In the quickest 59 settled defects of a random sample, twelve further random starting structures at each charge that they held lowered the least energy at some Fermi level by over 0.1 eV in 8, in r²SCAN's first supercell, and by up to 1.3 eV (26% of that gap). This record's search had no such random structures.", "To scale any error here, 0.1 eV is 2.8% of this crystal's gap in HSE06. The tests and other runs of ours that the methods' notes cite mostly used earlier builds of the programs."], "on r²SCAN": ["The band edges are HSE06's, by our DFT code, 3.6 eV apart, with the top placed by VASP. Aligned by the mean electrostatic potential, HSE06's valence-band top lies 0.56 eV below r²SCAN's, and its conduction-band bottom 0.91 eV above r²SCAN's, whose gap is 2.16 eV with the supercell's settings. Unless it is said below, a deep level stays put while those edges move, so its depth changes by that edge's shift.", "The defect's levels aren't settled, since no sure result came of the search for a distortion that traps a hole at the neutral defect.", "What follows is what came out all the same, and none of it is settled. As the Fermi level rises through the gap, the defect's charge goes from +4 to +3, then +2, then 0. (+4/+3) lies 0.08 eV above the valence-band top and 3.55 eV below the conduction-band bottom. (+3/+2) lies 0.77 eV above the valence-band top and 2.86 eV below the conduction-band bottom. (+2/0) lies 1.28 eV above the valence-band top and 2.35 eV below the conduction-band bottom. It takes more than one electron at once (negative U), and there the charge +1 lies 0.43 eV higher.", "At a charge of 0, it has 8 O at 2.22 to 2.30 Å, where Ce had 8 O at 2.35 Å. At a charge of +2, it has 7 O at 2.08 to 2.23 Å, where Ce had 8 O at 2.35 Å (of which 1 O is now 2.80 Å away), and lies 0.4 Å off the site, and one O atom has moved 1.3 Å off its site, and two O have formed a bond of 1.46 Å. At a charge of +3, with one unpaired electron and 70% of the atoms' spin on two O, it has 7 O at 2.07 to 2.22 Å, where Ce had 8 O at 2.35 Å (of which 1 O is now 2.77 Å away), and lies 0.4 Å off the site, and one O atom has moved 1.2 Å off its site, and two O have formed a bond of 1.34 Å. At a charge of +4, it has 7 O at 2.07 to 2.19 Å, where Ce had 8 O at 2.35 Å (of which 1 O is now 2.73 Å away), and lies 0.5 Å off the site, and one O atom has moved 1.1 Å off its site, and two O have formed a bond of 1.35 Å.", "Formation energy, not settled: 1.79 eV with the Fermi level in mid-gap (−1.61 eV at the valence-band top and 1.79 eV at the conduction-band bottom), under the conditions of growth that favour the defect most, with chemical potentials, counted from the elements at 0 K, of −0.04 eV for Sn and −5.60 eV for Ce, in equilibrium with solid SnO₂ from the Materials Project. Where the energy is below zero, the defect would form until it had moved the Fermi level.", "At a charge of +2 the defect can capture an electron from the conduction-band bottom, which frees 1.92 eV. Its luminescence isn't settled, since with the atoms held the charge of +1 didn't stay on the defect, so these numbers are only for information. The atoms then move, by 6.8 amu^½ Å in mass-weighted distance, and give 1.02 eV to phonons, so the emission peaks at 0.90 eV. Of that relaxation, 0.10 eV is the correction for the cell's size, mostly for the ions' polarisation beyond it. The motion and its forces are only those within the cell. By the forces that set off that motion, the phonons' mean energy is 9 meV, and so the Huang–Rhys factor is 108. That makes the band 0.23 eV wide at half its height in the cold, and 0.54 eV at 300 K. The two states' parabolas cross 0.20 eV up, which is the classical barrier to capture without light. Any error in HSE06's gap passes into these energies. This capture is at the level (+2/+1), 1.71 eV above the valence-band top and 1.92 eV below the conduction-band bottom. That isn't among the levels above, since the state at a charge of +1 misses being stable by 0.43 eV where it comes nearest. In that state, with one unpaired electron and 46% of the atoms' spin on one O, it has 7 O at 2.05 to 2.54 Å, where Ce had 8 O at 2.35 Å (of which 1 O is now 2.64 Å away).", "Much of the conduction-band bottom lies on Ce, whose 4f levels r²SCAN misplaces, so the defect's levels are less sure than usual. That near the valence-band top, and at so high a charge, (+4/+3) may not lie in the gap at all, given the error of the correction for the cell's size. No sure result came of the search for a distortion that traps a hole at a charge of 0, so a lower state at a charge of +1 may have been missed.", "These further numbers aren't settled. A state at a charge of −1 isn't counted, since some of the charge is in a band. If it is counted, then by r²SCAN's own states, at +4, +3, +2, +1, 0, −1 and −2, (0/−1) lies 0.06 eV below the conduction-band bottom. A carrier in a wide orbital is counted from its band edge there, and moves with it from r²SCAN to HSE06. The energy of so spread an electron depends on the cell. At its one k-point, the perfect crystal's lowest empty level lies 0.05 eV above the conduction-band bottom. At a charge of +1 the search for a trapped hole found one that is bound by 0.69 eV, but without the hole that structure relaxes in PBEsol to 0.14 eV below the counted one at 0. The distortion that traps the hole costs 0.58 eV, so that its light would peak at 2.36 eV.", "The chemical potentials rest on energies at 0 K in r²SCAN, by our DFT code, of the elements, the host and any competing phases, each relaxed within its symmetry and searched for lower magnetic states in small cells. Those phases were picked from lists of known and predicted crystals by earlier calculations and learned potentials' estimates, so one may have been missed. Unmeasured cells that seem to be only the host with a little of the guest weren't counted.", "The formation energy depends only on the difference between the two chemical potentials, and other pairs may give the same."], "on HSE06": ["The defect's levels aren't settled, since no sure result came of the search for a distortion that traps a hole at the neutral defect. What follows is what came out all the same, and none of it is settled.", "Our DFT code then relaxed the perfect cell and five of the defect's structures in HSE06, on the same lattice. The perfect cell's atoms hardly moved. The valence-band top is the perfect cell's highest level, moved by HSE06's step from its k-point to the true top, and the gap of 3.6 eV is HSE06's by our DFT code.", "At each structure's end our DFT code searched for a lower electronic state, with the net spin free. The atoms were held in that search, so it can miss a state that is lower only once they have moved. For the states that count it found none more than 0.03 eV lower.", "As the Fermi level rises through the gap, the defect's charge goes from +4 to +3, then +2, then 0. (+4/+3) lies 0.69 eV above the valence-band top and 2.94 eV below the conduction-band bottom. (+3/+2) lies 0.93 eV above the valence-band top and 2.70 eV below the conduction-band bottom. (+2/0) lies 1.40 eV above the valence-band top and 2.23 eV below the conduction-band bottom. It takes more than one electron at once (negative U), and there the charge +1 lies 0.81 eV higher.", "Counting from the valence-band top, the study from r²SCAN's energies, in the same gap, has (+4/+3) at 0.08 eV; (+3/+2) at 0.77 eV; (+2/0) at 1.28 eV.", "At a charge of 0, it has 4 O at 2.02 Å, where Ce had 8 O at 2.35 Å (of which 4 O are now 2.65 Å away). At a charge of +2, it has 7 O at 2.09 to 2.25 Å, where Ce had 8 O at 2.35 Å (of which 1 O is now 2.83 Å away), and lies 0.4 Å off the site, and one O atom has moved 1.4 Å off its site, and two O have formed a bond of 1.43 Å. At a charge of +3, with one unpaired electron and 86% of the atoms' spin on two O, it has 7 O at 2.07 to 2.25 Å, where Ce had 8 O at 2.35 Å (of which 1 O is now 2.83 Å away), and lies 0.4 Å off the site, and one O atom has moved 1.3 Å off its site, and two O have formed a bond of 1.30 Å. At a charge of +4, it has 7 O at 2.01 to 2.47 Å, where Ce had 8 O at 2.35 Å (of which 1 O is now 2.72 Å away), and lies 0.6 Å off the site, and one O atom has moved 1.7 Å off its site, and two O have formed a bond of 1.41 Å.", "The defect's own relaxation in HSE06 gained 1.31 eV at +4, 0.12 eV at +3, 0.07 eV at +2, 0.12 eV at +1 and 0.56 eV at 0.", "At a charge of +3 the defect can capture an electron from the conduction-band bottom, which frees 2.70 eV. Its luminescence isn't settled, since its levels aren't, so these numbers are only for information. The atoms then move, by 2.6 amu^½ Å in mass-weighted distance, and give 1.08 eV to phonons, so the emission peaks at 1.62 eV. Of that relaxation, 0.19 eV is the correction for the cell's size, mostly for the ions' polarisation beyond it. The motion and its forces are only those within the cell. By the forces that set off that motion, the phonons' mean energy is 91 meV, and so the Huang–Rhys factor is 12. That makes the band 0.74 eV wide at half its height in the cold, and 0.76 eV at 300 K. The two states' parabolas cross 0.61 eV up, which is the classical barrier to capture without light. Any error in HSE06's gap passes into these energies.", "Much of the conduction-band bottom lies on Ce, whose 4f levels r²SCAN misplaces, so the defect's levels are less sure than usual. No sure result came of the search for a distortion that traps a hole at a charge of 0, so a lower state at a charge of +1 may have been missed."], "on DD-RSH-CAM": ["The defect's levels aren't settled, since no sure result came of the search for a distortion that traps a hole at the neutral defect. What follows is what came out all the same, and none of it is settled.", "Our DFT code then relaxed the perfect cell and five of the defect's structures in DD-RSH-CAM, on the same lattice. The perfect cell's atoms hardly moved. The valence-band top is the perfect cell's highest level, moved by DD-RSH-CAM's step from its k-point to the true top, and the gap of 5.1 eV is DD-RSH-CAM's by our DFT code. DD-RSH-CAM's share of exact exchange falls from 100% at short range to 15% at long range, which is the inverse of the crystal's electronic permittivity, and is half way between at 0.3 Å. Where a band edge is made of f levels, DD-RSH-CAM's gap can be far too wide. In our tests of CeO₂ and ThO₂, whose f shells are empty, it is 5.0 and 7.3 eV, where HSE06 gives 3.6 and 6.1.", "At each structure's end our DFT code searched for a lower electronic state, with the net spin free. The atoms were held in that search, so it can miss a state that is lower only once they have moved. For the states that count it found none more than 0.03 eV lower.", "As the Fermi level rises through the gap, the defect's charge goes from +4 to +3, then +2, then 0. (+4/+3) lies 1.09 eV above the valence-band top and 4.04 eV below the conduction-band bottom. (+3/+2) lies 1.38 eV above the valence-band top and 3.76 eV below the conduction-band bottom. (+2/0) lies 1.69 eV above the valence-band top and 3.45 eV below the conduction-band bottom. It takes more than one electron at once (negative U), and there the charge +1 lies 0.63 eV higher.", "Counting from the valence-band top, the study from r²SCAN's energies, in HSE06's gap of 3.6 eV, has (+4/+3) at 0.08 eV; (+3/+2) at 0.77 eV; (+2/0) at 1.28 eV. That puts (+4/+3) 3.55 eV, (+3/+2) 2.86 eV and (+2/0) 2.35 eV below HSE06's conduction-band bottom.", "At a charge of 0, it has 4 O at 2.01 Å, where Ce had 8 O at 2.35 Å (of which 4 O are now 2.69 Å away). At a charge of +2, it has 7 O at 2.08 to 2.27 Å, where Ce had 8 O at 2.35 Å (of which 1 O is now 2.83 Å away), and lies 0.3 Å off the site, and one O atom has moved 1.4 Å off its site, and two O have formed a bond of 1.42 Å. At a charge of +3, with one unpaired electron and 89% of the atoms' spin on two O, it has 7 O at 2.06 to 2.26 Å, where Ce had 8 O at 2.35 Å (of which 1 O is now 2.84 Å away), and lies 0.4 Å off the site, and one O atom has moved 1.3 Å off its site, and two O have formed a bond of 1.28 Å. At a charge of +4, it has 7 O at 2.01 to 2.45 Å, where Ce had 8 O at 2.35 Å (of which 1 O is now 2.76 Å away), and lies 0.6 Å off the site, and one O atom has moved 1.7 Å off its site, and two O have formed a bond of 1.40 Å.", "The defect's own relaxation in DD-RSH-CAM gained 1.86 eV at +4, 0.22 eV at +3, 0.11 eV at +2, 0.32 eV at +1 and 0.85 eV at 0.", "At a charge of +3 the defect can capture an electron from the conduction-band bottom, which frees 3.76 eV. Its luminescence isn't settled, since its levels aren't, so these numbers are only for information. The atoms then move, by 2.8 amu^½ Å in mass-weighted distance, and give 1.28 eV to phonons, so the emission peaks at 2.48 eV. Of that relaxation, 0.18 eV is the correction for the cell's size, mostly for the ions' polarisation beyond it. The motion and its forces are only those within the cell. By the forces that set off that motion, the phonons' mean energy is 100 meV, and so the Huang–Rhys factor is 13. That makes the band 0.84 eV wide at half its height in the cold, and 0.86 eV at 300 K. The two states' parabolas cross 1.2 eV up, which is the classical barrier to capture without light. Any error in DD-RSH-CAM's gap passes into these energies.", "Much of the conduction-band bottom lies on Ce, whose 4f levels r²SCAN misplaces, so the defect's levels are less sure than usual. No sure result came of the search for a distortion that traps a hole at a charge of 0, so a lower state at a charge of +1 may have been missed."]}, "run_times": ["HSE06 single point, with a search for lower states, in our DFT code, 2 runs (60 atoms): 161 to 368 s each on 8 vCPUs (AMD EPYC).", "HSE06 relaxation, with a search for lower states, in our DFT code, 7 runs (60 atoms): 157 to 4,875 s each on 8 vCPUs (AMD EPYC, Intel Xeon).", "HSE06 band edges of the host in our DFT code (3 atoms): 9 s on 16 vCPUs (AMD EPYC).", "DD-RSH-CAM single point, with a search for lower states, in our DFT code, 2 runs (60 atoms): 291 to 804 s each on 8 vCPUs (AMD EPYC).", "DD-RSH-CAM relaxation, with a search for lower states, in our DFT code, 7 runs (60 atoms): 226 to 8,561 s each on 8 vCPUs (AMD EPYC, Intel Xeon).", "DD-RSH-CAM band edges of the host in our DFT code (3 atoms): 10 s on 16 vCPUs (AMD EPYC)."]}